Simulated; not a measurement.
{"formula": "Ag3MnBr7", "space_group": "Cm", "property": "band gap", "method": {"name": "HSE06, without phonons or spin–orbit coupling", "program": "dft", "known_error": "In our tests HSE06 and r²SCAN disagreed on which magnets are half-metals, as on Co₂MnSi and Co₂FeSi, and we have no test of one spin's gap against measurement."}, "notes": ["HSE06 exaggerates a metal's splitting of the spins, and can make a half-metal of one that really has no such gap, or no moments.", "The calculation keeps the crystal's symmetry, so it could miss a gap that needs orbitals or charges to order, or atoms to pair.", "The remaining notes are on the crystal's structure and ground state.", "r²SCAN+U+rVV10 can choose the wrong magnetic order, or give one to a crystal that really has none."], "caution": "Some of these results are doubtful; see the notes after them.", "structure": {"cell": {"a": 12.907, "b": 7.663, "c": 7.722, "beta": 121.89}, "sites": [["Ag", "2a", 0, 0, 0], ["Ag", "4b", -0.092, 0.2951, 0.4337], ["Mn", "2a", 0.5161, 0, -0.0482], ["Br", "2a", -0.0146, 0, 0.3553], ["Br", "2a", 0.395, 0, 0.1349], ["Br", "2a", 0.5978, 0, 0.7033], ["Br", "4b", -0.1388, 0.2437, 0.7338], ["Br", "4b", 0.1662, 0.2515, 0.1825]], "relaxed_in": "r²SCAN+U+rVV10 (U = 1.7 eV on Mn)", "starting_structure": "a calculated one from the Alexandria database"}, "values": {"band_gap_eV": 0.0, "gap_of_one_spin_eV": 3.74, "sizes_of_the_largest_moments_within_atomic_spheres_μB": {"Mn": 4.42, "Ag": 0.24, "Br": 0.17}}, "ground_state": {"method": "r²SCAN+U+rVV10", "program": "dft", "energy_above_hull_meV_per_atom": 88, "band_gap_eV": 0.0, "magnetic_order": "ferromagnetic"}, "notes_on_the_results": {"notes": ["It is a half-metal in HSE06: the minority spin has a gap of 3.74 eV, with the Fermi level about 0.1 eV above the gap's lower edge.", "In r²SCAN+U+rVV10 it isn't a half-metal.", "HSE06's run for the gap ends with other moments than the ground state's: the net moment per formula unit goes from 3.33 to 3.00 μB.", "The remaining notes are on the crystal's structure and ground state.", "The crystal's relaxation moved far from the starting structure.", "The crystal comes out as a metal with its U, which suits insulators: a U favours moments, and an order of charges or orbitals that would open a gap can be missed."]}, "run_times": {"this_property": ["HSE06 single point with band energies (11 atoms, 48 k-points, bands at 8 k-points, spin-polarised): 48 s on 16 vCPUs (AMD EPYC).", "HSE06 single point with band energies (11 atoms, 48 k-points, bands at 8 k-points, spin-polarised): 69 s on 32 vCPUs (AMD EPYC).", "PBEsol+U single point, 2 runs (11 atoms, 2×2×2 k-mesh, spin-polarised): 6 s each on 4 vCPUs (Intel Xeon).", "PBEsol+U search for the lowest filling of the orbitals (11 atoms, 2×2×2 k-mesh, spin-polarised, light settings): 13 s on 4 vCPUs (Intel Xeon).", "Together these used 51 vCPU-minutes."]}}